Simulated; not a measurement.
{"material": "amorphous SiO₂/largely crystalline HfO₂ with an oxide layer of 50% Ag and 50% Ba", "family": "dipole layers between amorphous silica and largely crystalline hafnia", "design": {"dopant": "Ag", "codopant": "Ba", "share": 50}, "added_cations_1e14_per_cm2": {"Ag": 3.63, "Ba": 3.63}, "method": "Learned potentials made this structure. NEP89 quenched the two films, and PET-MAD relaxed them, and then, with every mass set to 25 u, melted the middle of the stack at 5000 K, held it at 3200 K for 4.5 ps, cooled it to 1400 K in 9 ps and then to 100 K, and relaxed it. r²SCAN at 500 eV (PAW, Γ point, dipole correction) then relaxed it for up to 12 steps, towards 0.12 eV/Å. Atoms tagged 0 stayed where the potentials put them, and those tagged 2 moved as one body. The undoped stacks' and crystalline oxides' values were calculated beforehand in the DFT code, with the same PAW files. A threshold shift is the vacuum step of a blank, which is the same stack with a layer of HfO₂, less this stack's.", "check_against_measurements": "This method missed its check: for six elements, differences between mean shifts were 0.32 V off, where 0.25 was allowed and predicting no change gives 0.44. That supports a large change's direction, and not its size. The other quantities are unchecked. No measured shift was compared for Ag. No measured shift was compared for Ba.", "limits": "There is no silicon channel, gate metal or fixed charge, and the layer was put at the interface by hand. The potentials have no explicit long-range electrostatics. PET-MAD's energies favour large dipoles more than r²SCAN's do, so it probably exaggerates differences between layers. The slab's free faces can set its gap. The melt's height is fixed by an assumed volume for each oxide, which the added thickness mostly repeats.", "note": "This is one small glass. Its step scatters from glass to glass by 0.6 to 1.2 V, depending on the layer, so only the mean of many is a prediction. A state's shares are as the DFT code divides it among the atoms, and another division would give other shares.", "zero_of_the_shifts": "The blank only adds HfO₂ to HfO₂, which should shift nothing, yet its vacuum step lies 0.26 ± 0.05 V from that of the stack with no layer, for an unknown cause. So the zero of these shifts is unsure by about that much, and those from the blank were mostly more negative than the measured ones.", "threshold_shift_of_all_cells_V": {"mean": -1.157, "standard_error": 0.089, "cells": 121, "mean_from_the_stack_with_no_layer": -0.899}, "r2SCAN": {"vacuum_step_hafnia_less_silica_eV": -1.483, "slab_gap_eV": 2.116, "highest_filled_state_shares": {"O": 0.46, "Si": 0.01, "Hf": 0.03, "Ag": 0.5, "Ba": 0.01}, "lowest_empty_state_shares": {"O": 0.36, "Si": 0.02, "Hf": 0.02, "Ag": 0.59, "Ba": 0.01}, "threshold_shift_V": -0.161, "largest_force_left_eV_per_angstrom": 0.078, "dopants": {"Ag": {"effective_coordination_number": 2.28, "oxygen_bond_angstrom": 2.172, "share_of_its_oxygens_on_Si": 0.71, "share_of_its_oxygens_on_Hf": 0.43}, "Ba": {"effective_coordination_number": 4.99, "oxygen_bond_angstrom": 2.669, "share_of_its_oxygens_on_Si": 0.63, "share_of_its_oxygens_on_Hf": 0.42}}, "Si_O_Si_bridges": 43, "oxygens_on_one_Si": 10, "O_O_bonds": 0}, "structure_from_the_learned_potentials": {"cell_angstrom": [10.5, 10.5, 29.0], "elements": "O Si Si O O Si Si O O Si O O Si O O O O O Si O O O O O O O O O Si O O Si O O O Si Si O O O Si O O O Si O O Si O O Si Si Si O Si O O O O Si O O Si Si Si O Si Si O O O O O O Hf O Hf Hf O O O O Hf Hf O Hf O O O O O O Hf Hf O O Hf Hf O O Hf O O Hf Hf O O O O Hf Hf O O Hf O O Hf O O O O O Hf O O Hf O Hf O Hf O O O O Hf O O O Hf O O O O Hf Ag O O O O O O Ag Ba Ba Ag Ag Ba Ba", "tags": "01110100000101101000111101010101000000001111011110100011100101011101100111221122212122111222121122112212222111121121112212121211122222121122112111111111111111", "positions_angstrom": [[0.079, 10.281, 7.66], [7.647, 1.981, 16.151], [6.985, 5.579, 10.971], [0.963, 3.549, 9.817], [1.404, 2.57, 7.456], [7.015, 3.206, 9.114], [5.028, 10.358, 7.024], [2.867, 2.865, 5.346], [10.083, 4.404, 7.679], [9.795, 4.608, 6.068], [2.537, 8.238, 8.428], [8.376, 2.776, 9.759], [1.362, 2.436, 5.834], [9.074, 8.908, 11.624], [4.475, 0.356, 10.963], [9.0, 10.304, 5.501], [7.722, 6.976, 10.493], [5.268, 10.115, 8.603], [1.043, 3.939, 8.256], [8.203, 4.44, 5.717], [8.612, 9.1, 9.065], [5.56, 6.098, 11.625], [1.535, 2.057, 12.094], [0.808, 8.949, 10.114], [4.459, 1.349, 6.72], [9.849, 1.835, 13.506], [0.972, 0.906, 5.444], [4.625, 8.188, 10.225], [0.024, 10.211, 6.022], [2.075, 4.568, 11.896], [4.045, 9.175, 6.491], [4.695, 2.003, 10.894], [6.815, 3.069, 7.5], [0.403, 8.743, 5.501], [2.076, 5.134, 7.861], [9.358, 0.05, 8.712], [3.682, 5.298, 8.083], [0.218, 3.483, 5.307], [10.279, 6.094, 5.618], [7.656, 1.917, 5.381], [4.316, 6.72, 10.799], [0.83, 6.532, 13.076], [7.678, 4.78, 12.194], [3.333, 2.711, 10.369], [0.621, 7.326, 6.241], [3.912, 5.632, 9.66], [5.187, 2.554, 12.306], [5.218, 9.685, 10.143], [6.707, 9.514, 10.823], [2.228, 7.192, 6.03], [10.384, 9.751, 11.132], [4.264, 2.882, 6.192], [7.805, 0.562, 6.246], [8.265, 0.832, 7.791], [0.769, 1.156, 13.22], [5.83, 2.24, 9.761], [6.67, 4.752, 9.62], [6.435, 10.212, 6.242], [4.238, 3.925, 7.449], [1.701, 6.151, 11.755], [4.31, 6.599, 7.329], [1.132, 6.491, 10.235], [3.308, 7.849, 7.039], [1.955, 3.19, 11.042], [1.15, 7.719, 9.126], [9.851, 0.522, 10.204], [7.058, 3.302, 5.929], [7.979, 8.556, 10.456], [3.126, 6.922, 11.876], [5.545, 3.432, 5.312], [0.199, 7.421, 7.826], [6.524, 1.851, 15.035], [9.786, 5.579, 17.992], [2.532, 7.212, 16.263], [4.245, 3.834, 22.167], [0.363, 3.837, 23.641], [5.91, 9.051, 19.556], [3.277, 7.513, 18.009], [5.661, 5.589, 21.684], [3.131, 5.584, 21.879], [2.805, 0.333, 23.689], [9.832, 9.126, 18.044], [6.909, 2.084, 23.267], [0.466, 5.642, 19.615], [8.382, 5.585, 21.879], [6.91, 9.083, 23.267], [8.524, 7.659, 16.102], [1.797, 0.355, 19.936], [3.27, 4.057, 16.124], [8.054, 7.333, 23.691], [5.614, 3.837, 23.639], [5.658, 2.087, 21.682], [3.375, 3.7, 18.117], [1.66, 9.082, 23.269], [4.524, 0.316, 20.053], [9.767, 3.881, 20.031], [1.66, 5.583, 23.27], [4.246, 7.335, 22.168], [7.263, 9.151, 17.965], [8.409, 3.441, 16.159], [1.66, 2.084, 23.267], [0.364, 0.337, 23.64], [1.756, 7.192, 19.326], [9.497, 3.834, 22.167], [9.496, 7.336, 22.167], [0.363, 7.339, 23.643], [0.409, 2.088, 21.684], [9.706, 2.106, 18.209], [9.811, 0.295, 20.027], [8.444, 7.317, 18.03], [5.826, 5.635, 19.502], [3.132, 9.083, 21.879], [4.518, 7.414, 19.991], [8.486, 3.925, 18.242], [8.055, 0.333, 23.69], [1.741, 4.083, 19.275], [8.555, 0.292, 18.375], [4.506, 3.782, 19.968], [2.804, 7.331, 23.692], [3.131, 2.086, 21.878], [7.032, 3.813, 19.69], [8.382, 9.085, 21.879], [3.219, 0.36, 18.507], [2.806, 3.834, 23.693], [9.772, 7.373, 20.004], [9.495, 0.335, 22.166], [4.571, 9.172, 17.941], [5.912, 2.095, 19.563], [7.053, 0.381, 19.78], [4.245, 0.335, 22.166], [5.613, 0.339, 23.64], [0.411, 5.589, 21.685], [8.382, 2.086, 21.877], [5.613, 7.338, 23.642], [0.656, 9.084, 19.552], [0.41, 9.088, 21.683], [2.014, 9.314, 17.94], [2.049, 1.969, 18.002], [6.91, 5.583, 23.269], [5.66, 9.088, 21.684], [7.208, 5.572, 17.903], [4.286, 5.632, 18.109], [8.056, 3.833, 23.692], [0.658, 2.136, 19.541], [2.281, 2.446, 15.37], [8.49, 0.568, 16.253], [0.596, 10.185, 12.484], [7.016, 7.328, 19.665], [4.549, 1.996, 18.045], [7.181, 2.053, 17.791], [1.563, 0.726, 14.557], [9.48, 5.607, 12.809], [0.574, 8.829, 15.588], [7.863, 1.915, 11.958], [1.912, 5.482, 14.928], [10.212, 3.634, 14.803], [6.762, 9.27, 15.503], [5.382, 4.022, 14.23]]}, "structure_after_r2SCAN": {"cell_angstrom": [10.5, 10.5, 29.0], "elements": "O Si Si O O Si Si O O Si O O Si O O O O O Si O O O O O O O O O Si O O Si O O O Si Si O O O Si O O O Si O O Si O O Si Si Si O Si O O O O Si O O Si Si Si O Si Si O O O O O O Hf O Hf Hf O O O O Hf Hf O Hf O O O O O O Hf Hf O O Hf Hf O O Hf O O Hf Hf O O O O Hf Hf O O Hf O O Hf O O O O O Hf O O Hf O Hf O Hf O O O O Hf O O O Hf O O O O Hf Ag O O O O O O Ag Ba Ba Ag Ag Ba Ba", "tags": "01110100000101101000111101010101000000001111011110100011100101011101100111221122212122111222121122112212222111121121112212121211122222121122112111111111111111", "positions_angstrom": [[0.079, 10.281, 7.66], [8.043, 2.39, 15.714], [7.003, 5.632, 10.876], [0.994, 3.555, 9.806], [1.404, 2.57, 7.456], [7.074, 3.241, 9.089], [5.028, 10.358, 7.024], [2.867, 2.865, 5.346], [10.083, 4.404, 7.679], [9.795, 4.608, 6.068], [2.537, 8.238, 8.428], [8.474, 2.909, 9.7], [1.362, 2.436, 5.834], [9.07, 8.934, 11.611], [4.487, 0.441, 10.949], [9.0, 10.304, 5.501], [7.729, 7.02, 10.403], [5.268, 10.115, 8.603], [1.043, 3.939, 8.256], [8.203, 4.44, 5.717], [8.618, 9.109, 9.044], [5.598, 6.162, 11.573], [1.763, 1.964, 11.864], [0.81, 8.953, 10.131], [4.459, 1.349, 6.72], [10.084, 2.093, 13.317], [0.972, 0.906, 5.444], [4.59, 8.261, 10.266], [0.024, 10.211, 6.022], [2.052, 4.577, 11.882], [4.045, 9.175, 6.491], [4.774, 2.084, 10.861], [6.815, 3.069, 7.5], [0.403, 8.743, 5.501], [2.076, 5.134, 7.861], [9.358, 0.05, 8.712], [3.682, 5.298, 8.083], [0.218, 3.483, 5.307], [10.279, 6.094, 5.618], [7.656, 1.917, 5.381], [4.32, 6.767, 10.779], [0.846, 6.654, 13.002], [7.718, 4.854, 12.09], [3.484, 2.883, 10.264], [0.621, 7.326, 6.241], [3.913, 5.677, 9.651], [5.253, 2.649, 12.262], [5.21, 9.744, 10.15], [6.71, 9.549, 10.807], [2.228, 7.192, 6.03], [10.388, 9.779, 11.131], [4.264, 2.882, 6.192], [7.805, 0.562, 6.246], [8.265, 0.832, 7.791], [0.931, 1.281, 13.074], [5.963, 2.22, 9.766], [6.646, 4.782, 9.556], [6.435, 10.212, 6.242], [4.238, 3.925, 7.449], [1.713, 6.169, 11.723], [4.31, 6.599, 7.329], [1.157, 6.496, 10.207], [3.308, 7.849, 7.039], [2.073, 3.237, 10.955], [1.15, 7.733, 9.119], [9.846, 0.536, 10.198], [7.058, 3.302, 5.929], [7.979, 8.596, 10.433], [3.15, 6.912, 11.88], [5.545, 3.432, 5.312], [0.199, 7.421, 7.826], [6.898, 2.186, 14.633], [10.178, 6.045, 17.495], [2.964, 7.582, 15.823], [4.655, 4.311, 21.68], [0.773, 4.314, 23.154], [6.301, 9.525, 19.076], [3.688, 7.974, 17.553], [6.07, 6.066, 21.197], [3.54, 6.061, 21.392], [3.215, 0.81, 23.202], [10.227, 9.56, 17.574], [7.318, 2.56, 22.78], [0.85, 6.108, 19.132], [8.792, 6.062, 21.392], [7.319, 9.56, 22.78], [8.821, 8.08, 15.65], [2.203, 0.81, 19.454], [3.621, 4.392, 15.679], [8.464, 7.81, 23.204], [6.024, 4.314, 23.152], [6.068, 2.564, 21.194], [3.76, 4.157, 17.691], [2.07, 9.559, 22.782], [4.924, 0.776, 19.559], [10.15, 4.353, 19.54], [2.069, 6.06, 22.782], [4.656, 7.812, 21.681], [7.665, 9.616, 17.522], [8.742, 3.877, 15.684], [2.069, 2.56, 22.78], [0.773, 0.814, 23.153], [2.144, 7.637, 18.837], [9.906, 4.311, 21.68], [9.905, 7.813, 21.68], [0.773, 7.816, 23.156], [0.818, 2.565, 21.196], [10.105, 2.576, 17.718], [10.228, 0.77, 19.537], [8.814, 7.772, 17.571], [6.222, 6.084, 19.021], [3.542, 9.56, 21.392], [4.903, 7.891, 19.497], [8.871, 4.39, 17.763], [8.465, 0.81, 23.203], [2.126, 4.55, 18.817], [8.96, 0.735, 17.91], [4.906, 4.249, 19.497], [3.214, 7.808, 23.204], [3.541, 2.563, 21.391], [7.428, 4.266, 19.211], [8.791, 9.562, 21.392], [3.606, 0.815, 18.022], [3.215, 4.31, 23.206], [10.166, 7.834, 19.528], [9.905, 0.812, 21.679], [4.989, 9.636, 17.427], [6.311, 2.545, 19.086], [7.461, 0.846, 19.324], [4.654, 0.812, 21.679], [6.023, 0.815, 23.153], [0.82, 6.066, 21.198], [8.791, 2.562, 21.39], [6.022, 7.814, 23.155], [1.064, 9.535, 19.067], [0.82, 9.564, 21.196], [2.426, 9.745, 17.479], [2.441, 2.434, 17.554], [7.32, 6.06, 22.782], [6.07, 9.564, 21.197], [7.586, 6.021, 17.432], [4.688, 6.072, 17.629], [8.465, 4.31, 23.204], [1.041, 2.596, 19.06], [2.651, 2.693, 14.998], [8.887, 0.99, 15.818], [0.574, 10.253, 12.49], [7.396, 7.786, 19.19], [4.944, 2.465, 17.569], [7.574, 2.485, 17.338], [1.822, 0.925, 14.364], [9.47, 5.747, 12.781], [0.888, 9.023, 15.143], [7.983, 2.057, 11.923], [2.15, 5.77, 14.753], [10.69, 3.868, 14.565], [7.029, 9.745, 15.1], [5.655, 4.369, 13.986]]}, "run_times": ["melt and quench of 2 cells with the learned potential PET-MAD, 64 runs (158 atoms): 1,926 to 5,491 s each on 4 vCPUs (AMD EPYC, Intel Xeon).", "r²SCAN relaxation, 122 runs (158 atoms): 113 to 1,238 s each on 16 vCPUs (AMD EPYC, Intel Xeon).", "HSE06 single point, 3 runs (158 atoms): 436 to 869 s each on 16 vCPUs (AMD EPYC, Intel Xeon)."]}